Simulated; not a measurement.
{"formula": "Ta5VW4", "space_group": "P4/mmm", "property": "relaxed structure and formation energy", "method": {"name": "r²SCAN", "program": "dft", "known_error": "On magnetic metals in our tests, it missed measured formation enthalpies by 0.08 eV per atom and volumes by 2% on average. Its competing phases and elements may have used any of our builds. Put on one zero, their energies agreed within 0.13 meV per atom in nine of ten, but about one magnetic run in fifty ended in another state."}, "notes": ["A learned potential took the relaxation's first steps, and DFT finished it. No distortion of lower symmetry was looked for, except any that an order of spins or orbitals brings, so the crystal may be unstable against one.", "The values with spin–orbit coupling rest on a further run, with no atom moved and the spins started along c. All the others leave it out.", "The hull is built from a list of measured and predicted phases of these elements, in the same method. Most of those were relaxed by a learned potential and then loosely by DFT, which in a few left the potential's cell as it was.", "In our tests the cohesive energies of 22 transition metals missed by 0.4 eV per atom on average, and a compound carries its elements' errors in proportion.", "The states at the Fermi level are averaged over about 0.1 eV.", "A label such as Ta1 counts that element's sites, in the structure's order.", "The formation energy is relative to bcc Ta, bcc V and bcc W.", "Our list of phases has no other structure of this formula, so none was compared.", "r²SCAN can give a metal moments that are too large, or that the real one lacks, and can choose the wrong order."], "structure": {"cell": {"a": 3.227, "c": 16.033}, "sites": [["Ta", "1a", 0, 0, 0], ["Ta", "2g", 0, 0, 0.2013], ["Ta", "2g", 0, 0, 0.4009], ["V", "1d", 0.5, 0.5, 0.5], ["W", "2h", 0.5, 0.5, 0.1006], ["W", "2h", 0.5, 0.5, 0.3027]], "relaxed_in": "r²SCAN", "before_relaxation": {"source": "a calculated one from the Alexandria database", "space_group": "P4/mmm", "cell": {"a": 3.233, "c": 16.139}, "sites": [["Ta", "1a", 0, 0, 0], ["Ta", "2g", 0, 0, 0.2018], ["Ta", "2g", 0, 0, 0.4025], ["V", "1d", 0.5, 0.5, 0.5], ["W", "2h", 0.5, 0.5, 0.101], ["W", "2h", 0.5, 0.5, 0.3034]]}}, "values": {"formation_energy_eV_per_atom": -0.08, "energy_above_hull_meV_per_atom": 35, "cohesive_energy_eV_per_atom": 7.71, "band_gap_eV": 0.0, "states_at_fermi_level_per_eV_per_atom": 0.85, "unenhanced_sommerfeld_coefficient_mJ_per_K2_per_mol_of_atoms": 2.01, "density_g_per_cm3": 16.82, "volume_Å3_per_atom": 16.69, "magnetic_order": "antiferromagnetic", "kind_of_order_is_decided_in_this_method": true, "net_moment_μB_per_formula_unit": 0.0, "formation_energy_with_spin_orbit_eV_per_atom": -0.079, "band_gap_with_spin_orbit_eV": 0.0, "states_at_fermi_level_with_spin_orbit_per_eV_per_atom": 0.85, "dimensions_of_bonding": 3, "is_polar": false, "nearest_neighbours_Å": {"Ta–W": 2.77, "Ta–V": 2.78}, "neighbours": {"Ta1": "8 W at 2.79 Å and 6 Ta at 3.23 Å", "Ta2": "8 W at 2.80 Å and 6 Ta (1 at 3.20 and 5 at 3.23 Å)", "Ta3": "4 W at 2.77 Å, 4 V at 2.78 Å and 6 Ta (1 at 3.18, 1 at 3.20 and 4 at 3.23 Å)", "V": "8 Ta at 2.78 Å, 2 W at 3.16 Å and 4 V at 3.23 Å", "W1": "8 Ta (4 at 2.79 and 4 at 2.80 Å) and 6 W (1 at 3.22, 4 at 3.23 and 1 at 3.24 Å)", "W2": "8 Ta (4 at 2.77 and 4 at 2.80 Å), 1 V at 3.16 Å and 5 W (4 at 3.23 and 1 at 3.24 Å)"}, "lowest_mixture_of_other_formulas": [{"formula": "TaW", "space_group": "Imma", "share_of_atoms": 0.6, "formation_energy_eV_per_atom": -0.107, "structure_is_from": "OQMD"}, {"formula": "Ta2W", "space_group": "I4/mmm", "share_of_atoms": 0.2, "formation_energy_eV_per_atom": -0.079, "structure_is_from": "Alexandria"}, {"formula": "Ta2V3W", "space_group": "R-3m", "share_of_atoms": 0.2, "formation_energy_eV_per_atom": -0.171, "structure_is_from": "Alexandria"}], "energy_above_that_mixture_meV_per_atom": 35}, "run_times": {"relaxation_and_ground_state": ["The learned potential PET-OMat, first guess at the structure, which DFT may not use (10 atoms): 8 s on 4 vCPUs (AMD EPYC).", "r²SCAN single point, 4 runs (10 atoms): from 10 s (256 k-points, light settings) to 50 s (512 k-points, spin-polarised) on 4 vCPUs, summing to 1.7 min.", "r²SCAN single point, 8 runs (spin-polarised): from 10 s (20 atoms, 128 k-points, light settings) to 42 s (40 atoms, 64 k-points, light settings) on 16 vCPUs (AMD EPYC), summing to 2.7 min.", "r²SCAN relaxation, 5 runs (spin-polarised): from 15 s (10 atoms, 256 k-points, 5 steps) to 31 s (20 atoms, 128 k-points, 5 steps) on 16 vCPUs (AMD EPYC), summing to 1.9 min.", "r²SCAN single point with band energies (20 atoms, 256 k-points, bands at 85 k-points, spin-polarised): 52 s on 16 vCPUs (AMD EPYC).", "r²SCAN single point with density of states (20 atoms, 98 k-points, 784-point k-mesh for the density of states, spin-polarised): 25 s on 16 vCPUs (AMD EPYC).", "r²SCAN+SOC single point with density of states (20 atoms, 98 k-points, 784-point k-mesh for the density of states): 2.0 min on 16 vCPUs (AMD EPYC).", "Together these used 2.2 vCPU-hours."]}}